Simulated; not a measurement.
{"material": "amorphous B₅₈Ca₃₇Al₅ oxynitride with 44% N", "nominal_atomic_percent": {"Al": 2.41, "B": 27.91, "Ca": 17.81, "N": 22.82, "O": 29.05}, "how_its_cells_were_made": "The learned potential PET-MAD-S 1.6 cooled 6 melts of about 101 atoms (starting temperature 2700 to 3100 K) at 75 to 85 K/ps, with its pressure corrected to DFT's, to 45% of their starting temperature, and then to 300 K in a few ps. VASP, in r²SCAN+rVV10 without spin, then relaxed each glass's atoms and volume at 0 K. Springs kept the hot anions from pairing. So fast a quench leaves more disorder than a real glass has, and the composition may really crystallise or unmix.", "caution": "Some of these results are doubtful; see the notes after them.", "cells": 6, "density": {"method": "The volume that VASP's r²SCAN+rVV10 gave after the learned potential's quench.", "known_error": "It was 4% from the measured density (root mean square) in 45 oxide glasses and dense films.", "g_per_cm3": 2.55}, "thermal_conductivity": {"method": "Calculated by the harmonic theory of Allen and Feldman, in r²SCAN+rVV10 without spin, by our plane-wave PAW DFT code. That relaxed each cell's atoms again at its volume, to 0.003 eV/Å, and found its force constants by perturbation theory, at 500 eV and Γ. They were interpolated to 4×4×4 wavevectors, with the long-ranged forces of the Born charges. A mode's diffusivity sums its couplings to the others by the heat flux, and we gave that sum's delta function a Gaussian's standard deviation of 1.4 to 1.6 meV, which is four spacings of the lower half of the modes. The modes have Bose–Einstein statistics, and the structure is frozen at every temperature. Anharmonicity, the long free paths of sound waves, any electrons' heat and a film's interfaces are left out.", "known_error": "It usually reads low, and it failed its check on films. For about 55 bulk oxide glasses at room temperature, it gave a median 0.8 of the measured value, and 0.65 to 1.1 for eight in ten. About a quarter of those were measured as diffusivities, which we multiplied by our own heat capacities. For 19 oxide and nitride films the median was 0.8 too, but that range was 0.5 to 1.6, and it predicted the changes between one laboratory's films no better than assuming none. In–Zn and In–Ga–Zn oxides read 0.45 to 0.75, and no oxide of Hf or Zr could be checked. Other temperatures are nearly unchecked, and the cold values can be much lower still, as Si₃N₄'s was at 100 K.", "numerical_tests": "In tests on three to fourteen oxide cells each, other k-points, a higher cutoff or HSE06 moved the value at 300 K by under 2%. Twice the atoms moved Al₂O₃'s by 2%, and SiO₂'s by −1 ± 8%. VASP's force constants, with our own sum, agreed within 3% in two cells.", "cautions": ["Some of these results are doubtful; see the notes after them."], "at_300_k_w_per_m_k": 0.746, "its_standard_error_over_the_cells": 0.01, "by_cell_at_300_k_w_per_m_k": {"1": 0.768, "2": 0.715, "3": 0.738, "4": 0.709, "5": 0.76, "6": 0.785}, "thermal_diffusivity_at_300_k_mm2_per_s": 0.363, "by_temperature_w_per_m_k": {"100 K": 0.433, "150 K": 0.568, "200 K": 0.651, "250 K": 0.706, "300 K": 0.746, "400 K": 0.802, "500 K": 0.84, "600 K": 0.866}, "notes_on_the_results": {"cautions": ["In cells 1 and 2, some interpolated modes away from Γ are imaginary, and are left out."]}}, "minimum_thermal_conductivity": {"method": "Cahill and Pohl's formula, for comparison, with the speeds of sound from Voigt's averages of VASP's r²SCAN+rVV10 elastic constants. For those a learned potential proposed how the ions follow a strain.", "known_error": "For about 75 oxides and nitrides, the value at 300 K was a median 1.0 times the measured one, and 0.7 to 1.6 for eight in ten. Such cells' Young's moduli average about a fifth under the measured ones, so the speeds are probably a tenth low.", "longitudinal_and_transverse_speeds_km_per_s": [6.12, 3.13], "at_300_k_w_per_m_k": 1.1, "at_high_temperature_w_per_m_k": 1.3}, "thermodynamics": {"method": "Our harmonic sums over the same r²SCAN+rVV10 modes of our DFT code, at constant volume.", "known_error": "They weren't checked against measurements. They leave out anharmonicity, expansion, the glass transition and the configurational entropy.", "heat_capacity_j_per_g_k": {"100 K": 0.32, "150 K": 0.482, "200 K": 0.611, "250 K": 0.716, "300 K": 0.805, "400 K": 0.94, "500 K": 1.04, "600 K": 1.1}, "vibrational_entropy_at_300_k_j_per_k_and_mole_of_atoms": 15.1, "zero_point_energy_mev_per_atom": 106.0}, "vibrations": {"method": "Our sums over the same harmonic r²SCAN+rVV10 modes and Allen–Feldman diffusivities of our DFT code, with the cells pooled. A participation ratio is 1 where all atoms share a mode's energy equally.", "known_error": "They weren't checked against measurements. In four cells of various glasses, VASP's wavenumbers agreed within about 5 cm⁻¹ (root mean square). So small a cell describes the lowest band poorly, and overstates a localised mode's participation ratio.", "columns": ["per cent of the modes", "their mean diffusivity in mm²/s", "per cent of the conductivity at 300 K", "their mean participation ratio at Γ", "per cent of the infrared intensity at Γ, by the Born charges of every cell"], "by_wavenumber_per_cm": {"0 to 100": [5.8, 0.79, 20.7, 0.3, 0.6], "100 to 200": [15.2, 0.533, 35.6, 0.34, 2.7], "200 to 300": [14.8, 0.385, 23.3, 0.35, 6.4], "300 to 400": [10.5, 0.27, 10.5, 0.3, 5.7], "400 to 500": [6.1, 0.139, 2.7, 0.23, 2.4], "500 to 600": [7.6, 0.124, 2.5, 0.21, 2.9], "600 to 700": [7.0, 0.106, 1.6, 0.21, 2.6], "700 to 800": [7.6, 0.089, 1.2, 0.18, 4.2], "800 to 900": [3.3, 0.1, 0.5, 0.16, 2.1], "900 to 1000": [3.2, 0.075, 0.2, 0.14, 3.1], "1000 to 1100": [3.0, 0.086, 0.2, 0.13, 7.2], "1100 to 1200": [3.5, 0.139, 0.3, 0.12, 13.4], "1200 to 1300": [4.4, 0.155, 0.3, 0.12, 16.5], "1300 to 1400": [4.1, 0.233, 0.3, 0.13, 15.8], "1400 to 1500": [2.0, 0.175, 0.1, 0.08, 5.5], "1500 to 1600": [0.4, 0.069, 0.0, 0.05, 1.3], "1700 to 1800": [0.2, 0.031, 0.0, 0.02, 1.1], "1800 to 1900": [0.8, 0.05, 0.0, 0.02, 5.1], "1900 to 2000": [0.2, 0.058, 0.0, 0.03, 0.8], "2000 to 2100": [0.1, 0.019, 0.0, 0.02, 0.6]}}, "dielectric_response": {"method": "Perturbation theory in r²SCAN+rVV10 by our DFT code, on a shifted 2×2×2 mesh, with the ions' part from the harmonic modes at Γ. One soft mode can dominate that part in a cell, so these are medians over every cell.", "known_error": "These weren't themselves checked against measurements. In 356 oxide cells both constants were a median 2% above those of a method in VASP, whose static constant erred by about 25% against measured oxides. That one was 1.6 to 1.8 times too high for five of nine films with much La or Zr, and only 0.4 to 0.6 of the four highest measured constants, those of Nb₂O₅, SrTa₂O₆, LaLuO₃ and a bismuth borate.", "electronic_dielectric_constant": 3.21, "static_dielectric_constant": 10.3, "mean_born_charges_e": {"Al": 2.65, "B": 1.91, "Ca": 2.38, "N": -2.11, "O": -1.86}}, "notes_on_the_results": {"caution": ["In these cells, as last relaxed in r²SCAN+rVV10 by our DFT code, boron has only two neighbours within 2 Å at 24 of 169 sites. The learned potential's fast quench often leaves such atoms, which a real glass needn't have. In r²SCAN+rVV10, cells with them typically have a harmonic mode at 1,800 to 2,100 cm⁻¹, which cells without them lack."]}, "run_times": ["r²SCAN+rVV10 relaxation, perturbation theory with a field and Allen–Feldman sums in our DFT code, 6 runs (97 to 102 atoms): 317 to 482 s each on 16 vCPUs (AMD EPYC)."]}